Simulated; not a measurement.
{"formula": "Au13Zn3", "space_group": "P4mm", "property": "relaxed structure and formation energy", "method": {"name": "r²SCAN", "program": "dft", "known_error": "On alloys and other crystals with few anions or none in our tests, it missed measured formation enthalpies by 0.05 eV per atom and volumes by 1.5% on average. Its competing phases and elements may have used any of our builds. Put on one zero, their energies agreed within 0.13 meV per atom in nine of ten, but about one magnetic run in fifty ended in another state."}, "notes": ["A learned potential took the relaxation's first steps, and DFT finished it. No distortion of lower symmetry was looked for, except any that an order of spins or orbitals brings, so the crystal may be unstable against one.", "The values with spin–orbit coupling rest on a further run, with no atom moved. All the others leave it out.", "The hull is built from a list of measured and predicted phases of these elements, in the same method. Most of those were relaxed by a learned potential and then loosely by DFT, which in a few left the potential's cell as it was.", "In our tests the cohesive energies of 22 transition metals missed by 0.4 eV per atom on average, and a compound carries its elements' errors in proportion.", "The states at the Fermi level are averaged over about 0.1 eV.", "A label such as Au1 counts that element's sites, in the structure's order.", "The formation energy is relative to fcc Au and hcp Zn.", "Our list of phases has no other structure of this formula, so none was compared."], "values": {"formation_energy_eV_per_atom": -0.1, "energy_above_hull_meV_per_atom": 12, "cohesive_energy_eV_per_atom": 3.16, "band_gap_eV": 0.0, "states_at_fermi_level_per_eV_per_atom": 0.26, "unenhanced_sommerfeld_coefficient_mJ_per_K2_per_mol_of_atoms": 0.61, "density_g_per_cm3": 16.94, "volume_Å3_per_atom": 16.89, "magnetic_order": "none", "formation_energy_with_spin_orbit_eV_per_atom": -0.106, "band_gap_with_spin_orbit_eV": 0.0, "states_at_fermi_level_with_spin_orbit_per_eV_per_atom": 0.27, "dimensions_of_bonding": 3, "is_polar": true, "nearest_neighbours_Å": {"Au–Zn": 2.81, "Au–Au": 2.85}, "neighbours": {"Au1, Au2, Au5 and Au9": "8 Au at 2.85 to 2.91 Å and 4 Zn at 2.82 to 2.87 Å [cuboctahedron]", "Au3 and Au4": "12 Au at 2.86 to 3.00 Å [cuboctahedron]", "Au6": "8 Au at 2.85 Å and 4 Zn (2 at 2.92 and 2 at 2.94 Å) [cuboctahedron]", "Au7 and Au8": "2 Zn at 2.81 to 2.86 Å and 10 Au at 2.85 to 3.00 Å [cuboctahedron]", "Zn1, Zn2 and Zn3": "12 Au at 2.81 to 2.94 Å [cuboctahedron]"}, "lowest_mixture_of_other_formulas": [{"formula": "Au3Zn", "space_group": "Cmce", "share_of_atoms": 0.75, "formation_energy_eV_per_atom": -0.149, "structure_is_from": "the Materials Project"}, {"formula": "Au", "share_of_atoms": 0.25}], "energy_above_that_mixture_meV_per_atom": 12}, "structure": {"cell": {"a": 4.037, "c": 16.574}, "sites": [["Au", "1a", 0, 0, 0], ["Au", "1a", 0, 0, 0.2431], ["Au", "1a", 0, 0, 0.4939], ["Au", "1b", 0.5, 0.5, 0.5005], ["Au", "1b", 0.5, 0.5, 0.7498], ["Au", "2c", 0.5, 0, 0.1215], ["Au", "2c", 0.5, 0, 0.3665], ["Au", "2c", 0.5, 0, 0.6279], ["Au", "2c", 0.5, 0, 0.874], ["Zn", "1a", 0, 0, 0.7505], ["Zn", "1b", 0.5, 0.5, 0.2484], ["Zn", "1b", 0.5, 0.5, 0.9927]], "relaxed_in": "r²SCAN", "before_relaxation": {"source": "a guess, made by putting other elements into another crystal's structure, and relaxing or resizing it with learned potentials", "space_group": "P4mm", "cell": {"a": 4.058, "c": 16.584}, "sites": [["Au", "1a", 0, 0, 0], ["Au", "1a", 0, 0, 0.2434], ["Au", "1a", 0, 0, 0.4947], ["Au", "1b", 0.5, 0.5, 0.5001], ["Au", "1b", 0.5, 0.5, 0.7492], ["Au", "2c", 0.5, 0, 0.1213], ["Au", "2c", 0.5, 0, 0.3668], ["Au", "2c", 0.5, 0, 0.6278], ["Au", "2c", 0.5, 0, 0.8739], ["Zn", "1a", 0, 0, 0.7514], ["Zn", "1b", 0.5, 0.5, 0.2484], ["Zn", "1b", 0.5, 0.5, 0.9927]]}}, "notes_on_the_results": {"notes": ["The relaxed crystal is itself among the listed phases, one built by analogy with a form of Mg₃Au₁₃.", "No lower state came from starting with parallel spins."]}, "run_times": {"relaxation_and_ground_state": ["The learned potential PET-MAD, first guess at the structure, which DFT may not use (16 atoms): 10 s on 4 vCPUs (AMD EPYC).", "r²SCAN single point, 5 runs (16 atoms): from 28 s (32 k-points, spin-polarised) to 67 s (324 k-points) on 4 vCPUs (Intel Xeon), summing to 3.9 min.", "r²SCAN relaxation, 2 runs (16 atoms): 16 s (324 k-points, 4 steps) and 55 s (243 k-points, 5 steps) on 16 vCPUs.", "r²SCAN single point with band energies (16 atoms, 196 k-points, bands at 103 k-points): 43 s on 16 vCPUs (Intel Xeon).", "r²SCAN single point with density of states (16 atoms, 98 k-points, 784-point k-mesh for the density of states): 32 s on 16 vCPUs (Intel Xeon).", "r²SCAN+SOC single point with density of states (16 atoms, 98 k-points, 784-point k-mesh for the density of states): 3.1 min on 16 vCPUs (Intel Xeon).", "Together these used 1.8 vCPU-hours."]}}